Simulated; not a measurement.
{"series": "AlN with 4 Sr on cation sites and 4 X on cation sites, in a cell of 48 formula units, stress-free", "what_changes": "the element X", "about": "These values are gathered from the members' own records, and the series may have further members that aren't given here. A pair of members is compared in the methods that have both. The methods disagree on it if two put it in opposite orders, each by more than any stated margin, and it's otherwise too close to tell if one is within that margin. Signs are counted likewise. A percentage is null where the mean size is within the margin. Agreement between methods doesn't show that they're right.", "quantities": [{"quantity": "the rock salt phase's energy over the wurtzite phase's, in meV per formula unit", "methods_and_checks": ["DFT, from structures that the learned potential PET-MAD proposed. Each semilocal functional has its own relaxations, and any other method is a single point on those of r²SCAN+rVV10. Rock salt's cations are always quasi-random. The nearest checks against measurements follow, for r²SCAN+rVV10. The dopant's share past which rock salt is lower than wurtzite, against where it first appears in films: 33% off on 4 values (mark 25%). This missed our marks. It's 49% against 35 to 40% in AlScN, 37% against 58% in ZnMgO, and 19% against 30% in AlCrN."], "members": [{"member": "Ti", "r²SCAN+rVV10": 378.8, "r²SCAN": 419.3, "PBEsol": 279.4, "LDA": 269.8, "HSE06": 377.7}, {"member": "Zr", "r²SCAN+rVV10": 385.2, "r²SCAN": 422.7, "PBEsol": 287.9, "LDA": 281.0, "HSE06": 382.1}, {"member": "Hf", "r²SCAN+rVV10": 380.2, "r²SCAN": 419.2, "PBEsol": 284.6, "LDA": 278.0, "HSE06": 378.2}, {"member": "Si", "r²SCAN+rVV10": 455.5, "r²SCAN": 489.9, "PBEsol": 352.5, "LDA": 347.6, "HSE06": 449.6}, {"member": "Ge", "r²SCAN+rVV10": 461.5, "r²SCAN": 502.3, "PBEsol": 356.4, "LDA": 351.2, "HSE06": 461.7}, {"member": "Sn", "r²SCAN+rVV10": 436.3, "r²SCAN": 476.0, "PBEsol": 341.9, "LDA": 337.2, "HSE06": 439.4}], "agreement": {"margin": 2.0, "all methods": {"on_each_member's_sign": {"agree": 6, "disagree": 0}, "on_each_pair's_order": {"agree": 14, "disagree": 0, "too_close_to_tell": 1}}, "r²SCAN against r²SCAN+rVV10": {"on_each_member's_sign": {"agree": 6, "disagree": 0}, "on_each_pair's_order": {"agree": 14, "disagree": 0, "too_close_to_tell": 1}, "mean_difference": 38.6, "mean_absolute_difference_as_percent_of_the_mean_size": 9.3, "mean_absolute_difference_in_changes_between_members_as_percent_of_their_mean_size": 6.0}, "PBEsol against r²SCAN+rVV10": {"on_each_member's_sign": {"agree": 6, "disagree": 0}, "on_each_pair's_order": {"agree": 14, "disagree": 0, "too_close_to_tell": 1}, "mean_difference": -99.1, "mean_absolute_difference_as_percent_of_the_mean_size": 23.8, "mean_absolute_difference_in_changes_between_members_as_percent_of_their_mean_size": 11.3}, "LDA against r²SCAN+rVV10": {"on_each_member's_sign": {"agree": 6, "disagree": 0}, "on_each_pair's_order": {"agree": 14, "disagree": 0, "too_close_to_tell": 1}, "mean_difference": -105.0, "mean_absolute_difference_as_percent_of_the_mean_size": 25.3, "mean_absolute_difference_in_changes_between_members_as_percent_of_their_mean_size": 11.6}, "HSE06 against r²SCAN+rVV10": {"on_each_member's_sign": {"agree": 6, "disagree": 0}, "on_each_pair's_order": {"agree": 14, "disagree": 0, "too_close_to_tell": 1}, "mean_difference": -1.47, "mean_absolute_difference_as_percent_of_the_mean_size": 0.6, "mean_absolute_difference_in_changes_between_members_as_percent_of_their_mean_size": 8.1}}}, {"quantity": "the wurtzite phase's gap, in eV", "methods_and_checks": ["DFT, from structures that the learned potential PET-MAD proposed. Each semilocal functional has its own relaxations, and any other method is a single point on those of r²SCAN+rVV10. The gap counts a defect's level. The nearest checks against measurements follow. The HSE06 gap, against AlScN, AlBN, AlYN and ZnMgO films: 12% off on 13 values (mark 10%); the changes are 39% off; 7 of 8 go the right way. This missed our marks."], "members": [{"member": "Ti", "r²SCAN+rVV10": 1.87, "r²SCAN": 1.87, "PBEsol": 1.61, "LDA": 1.6, "HSE06": 2.83}, {"member": "Zr", "r²SCAN+rVV10": 2.48, "r²SCAN": 2.5, "PBEsol": 2.13, "LDA": 2.11, "HSE06": 3.3}, {"member": "Hf", "r²SCAN+rVV10": 2.74, "r²SCAN": 2.76, "PBEsol": 2.34, "LDA": 2.32, "HSE06": 3.54}, {"member": "Si", "r²SCAN+rVV10": 3.34, "r²SCAN": 3.35, "PBEsol": 2.71, "LDA": 2.94, "HSE06": 4.12}, {"member": "Ge", "r²SCAN+rVV10": 2.73, "r²SCAN": 2.72, "PBEsol": 2.17, "LDA": 2.35, "HSE06": 3.59}, {"member": "Sn", "r²SCAN+rVV10": 2.23, "r²SCAN": 2.23, "PBEsol": 1.73, "LDA": 1.87, "HSE06": 3.07}], "agreement": {"margin": 0.03, "all methods": {"on_each_member's_sign": {"agree": 6, "disagree": 0}, "on_each_pair's_order": {"agree": 14, "disagree": 1}}, "r²SCAN against r²SCAN+rVV10": {"on_each_member's_sign": {"agree": 6, "disagree": 0}, "on_each_pair's_order": {"agree": 14, "disagree": 0, "too_close_to_tell": 1}, "mean_difference": 0.00667, "mean_absolute_difference_as_percent_of_the_mean_size": 0.4, "mean_absolute_difference_in_changes_between_members_as_percent_of_their_mean_size": 2.4}, "PBEsol against r²SCAN+rVV10": {"on_each_member's_sign": {"agree": 6, "disagree": 0}, "on_each_pair's_order": {"agree": 14, "disagree": 0, "too_close_to_tell": 1}, "mean_difference": -0.45, "mean_absolute_difference_as_percent_of_the_mean_size": 17.5, "mean_absolute_difference_in_changes_between_members_as_percent_of_their_mean_size": 28.3}, "LDA against r²SCAN+rVV10": {"on_each_member's_sign": {"agree": 6, "disagree": 0}, "on_each_pair's_order": {"agree": 14, "disagree": 0, "too_close_to_tell": 1}, "mean_difference": -0.367, "mean_absolute_difference_as_percent_of_the_mean_size": 14.3, "mean_absolute_difference_in_changes_between_members_as_percent_of_their_mean_size": 9.6}, "HSE06 against r²SCAN+rVV10": {"on_each_member's_sign": {"agree": 6, "disagree": 0}, "on_each_pair's_order": {"agree": 14, "disagree": 0, "too_close_to_tell": 1}, "mean_difference": 0.843, "mean_absolute_difference_as_percent_of_the_mean_size": 32.9, "mean_absolute_difference_in_changes_between_members_as_percent_of_their_mean_size": 12.0}}}, {"quantity": "the barrier to uniform reversal by the layered hexagonal structure, in meV per formula unit", "methods_and_checks": ["DFT, from structures that the learned potential PET-MAD proposed. Each semilocal functional has its own relaxations, and any other method is a single point on those of r²SCAN+rVV10. A barrier is its top over the starting state, so it leaves out the larger climb from any lower structure on the way. Barriers have no measured values. The nearest checks against measurements follow, for r²SCAN+rVV10. The steepest slope of a uniform reversal's energy against its polarisation, in stress-free cells, against alloy films' coercive fields: 4.0 times as large on 9 values (mark 50%). This missed our marks. In clamped AlScN it's 6 times. Films switch by nuclei and moving walls. That slope's relative changes, against those of coercive fields: the changes are 39% off; 12 of 14 go the right way. This met our marks."], "members": [{"member": "Ti", "r²SCAN+rVV10": 263.9, "r²SCAN": 273.2, "PBEsol": 216.0, "LDA": 215.1, "HSE06": 259.5}, {"member": "Zr", "r²SCAN+rVV10": 262.8, "r²SCAN": 271.1, "PBEsol": 216.3, "LDA": 216.5, "HSE06": 256.0}, {"member": "Hf", "r²SCAN+rVV10": 262.5, "r²SCAN": 271.0, "PBEsol": 216.9, "LDA": 217.2, "HSE06": 256.1}, {"member": "Si", "r²SCAN+rVV10": 320.8, "r²SCAN": 329.8, "PBEsol": 268.4, "LDA": 269.9, "HSE06": 313.9}, {"member": "Ge", "r²SCAN+rVV10": 323.3, "r²SCAN": 332.6, "PBEsol": 273.3, "LDA": 275.5, "HSE06": 319.1}, {"member": "Sn", "r²SCAN+rVV10": 308.6, "r²SCAN": 317.3, "PBEsol": 263.4, "LDA": 265.7, "HSE06": 304.9}], "agreement": {"margin": 2.0, "all methods": {"on_each_member's_sign": {"agree": 6, "disagree": 0}, "on_each_pair's_order": {"agree": 12, "disagree": 1, "too_close_to_tell": 2}}, "r²SCAN against r²SCAN+rVV10": {"on_each_member's_sign": {"agree": 6, "disagree": 0}, "on_each_pair's_order": {"agree": 12, "disagree": 0, "too_close_to_tell": 3}, "mean_difference": 8.85, "mean_absolute_difference_as_percent_of_the_mean_size": 3.0, "mean_absolute_difference_in_changes_between_members_as_percent_of_their_mean_size": 1.5}, "PBEsol against r²SCAN+rVV10": {"on_each_member's_sign": {"agree": 6, "disagree": 0}, "on_each_pair's_order": {"agree": 12, "disagree": 0, "too_close_to_tell": 3}, "mean_difference": -47.9, "mean_absolute_difference_as_percent_of_the_mean_size": 16.5, "mean_absolute_difference_in_changes_between_members_as_percent_of_their_mean_size": 9.7}, "LDA against r²SCAN+rVV10": {"on_each_member's_sign": {"agree": 6, "disagree": 0}, "on_each_pair's_order": {"agree": 12, "disagree": 0, "too_close_to_tell": 3}, "mean_difference": -47.0, "mean_absolute_difference_as_percent_of_the_mean_size": 16.2, "mean_absolute_difference_in_changes_between_members_as_percent_of_their_mean_size": 9.9}, "HSE06 against r²SCAN+rVV10": {"on_each_member's_sign": {"agree": 6, "disagree": 0}, "on_each_pair's_order": {"agree": 12, "disagree": 0, "too_close_to_tell": 3}, "mean_difference": -5.4, "mean_absolute_difference_as_percent_of_the_mean_size": 1.9, "mean_absolute_difference_in_changes_between_members_as_percent_of_their_mean_size": 4.9}}}, {"quantity": "the barrier on the lowest free path found, in meV per formula unit", "methods_and_checks": ["DFT, from structures that the learned potential PET-MAD proposed. Each semilocal functional has its own relaxations, and any other method is a single point on those of r²SCAN+rVV10. A barrier is its top over the starting state, so it leaves out the larger climb from any lower structure on the way. On a free path the rows of atoms needn't reverse in step, so its barrier depends on the cell's size. The main method is r²SCAN+rVV10. The other methods have only the saddle that is highest in the main one. Barriers have no measured values. The nearest checks against measurements follow, for r²SCAN+rVV10. The steepest slope of a uniform reversal's energy against its polarisation, in stress-free cells, against alloy films' coercive fields: 4.0 times as large on 9 values (mark 50%). This missed our marks. In clamped AlScN it's 6 times. Films switch by nuclei and moving walls. That slope's relative changes, against those of coercive fields: the changes are 39% off; 12 of 14 go the right way. This met our marks."], "members": [{"member": "Ti", "r²SCAN+rVV10": 74.5, "r²SCAN": 72.0, "PBEsol": 70.7, "LDA": 73.7, "HSE06": 71.2}, {"member": "Zr", "r²SCAN+rVV10": 74.2, "r²SCAN": 71.7, "PBEsol": 71.0, "LDA": 74.1, "HSE06": 71.3}, {"member": "Hf", "r²SCAN+rVV10": 75.4, "r²SCAN": 71.5, "PBEsol": 75.5, "LDA": 78.4, "HSE06": 71.8}, {"member": "Si", "r²SCAN+rVV10": 79.7, "r²SCAN": 77.0, "PBEsol": 75.1, "LDA": 77.7, "HSE06": 76.0}, {"member": "Ge", "r²SCAN+rVV10": 80.4, "r²SCAN": 77.4, "PBEsol": 77.8, "LDA": 80.8, "HSE06": 77.3}, {"member": "Sn", "r²SCAN+rVV10": 70.2, "r²SCAN": 66.5, "PBEsol": 70.5, "LDA": 73.5, "HSE06": 68.1}], "agreement": {"margin": 2.0, "all methods": {"on_each_member's_sign": {"agree": 6, "disagree": 0}, "on_each_pair's_order": {"agree": 8, "disagree": 0, "too_close_to_tell": 7}}, "r²SCAN against r²SCAN+rVV10": {"on_each_member's_sign": {"agree": 6, "disagree": 0}, "on_each_pair's_order": {"agree": 11, "disagree": 0, "too_close_to_tell": 4}, "mean_difference": -3.05, "mean_absolute_difference_as_percent_of_the_mean_size": 4.0, "mean_absolute_difference_in_changes_between_members_as_percent_of_their_mean_size": 15.9}, "PBEsol against r²SCAN+rVV10": {"on_each_member's_sign": {"agree": 6, "disagree": 0}, "on_each_pair's_order": {"agree": 8, "disagree": 0, "too_close_to_tell": 7}, "mean_difference": -2.3, "mean_absolute_difference_as_percent_of_the_mean_size": 3.2, "mean_absolute_difference_in_changes_between_members_as_percent_of_their_mean_size": 53.8}, "LDA against r²SCAN+rVV10": {"on_each_member's_sign": {"agree": 6, "disagree": 0}, "on_each_pair's_order": {"agree": 8, "disagree": 0, "too_close_to_tell": 7}, "mean_difference": 0.633, "mean_absolute_difference_as_percent_of_the_mean_size": 2.1, "mean_absolute_difference_in_changes_between_members_as_percent_of_their_mean_size": 56.1}, "HSE06 against r²SCAN+rVV10": {"on_each_member's_sign": {"agree": 6, "disagree": 0}, "on_each_pair's_order": {"agree": 11, "disagree": 0, "too_close_to_tell": 4}, "mean_difference": -3.12, "mean_absolute_difference_as_percent_of_the_mean_size": 4.1, "mean_absolute_difference_in_changes_between_members_as_percent_of_their_mean_size": 15.1}}}, {"quantity": "the polarisation that reverses by the layered hexagonal structure, in μC/cm²", "methods_and_checks": ["DFT, from structures that the learned potential PET-MAD proposed. Each semilocal functional has its own relaxations, and any other method is a single point on those of r²SCAN+rVV10. The nearest checks against measurements follow, for r²SCAN+rVV10. The polarisation, against the remanent one of AlScN, AlBN, AlYN, AlGdN, GaScN and ZnMgO films: 7% off on 15 values (mark 10%); the changes are 37% off; 6 of 6 go the right way. This met our marks."], "members": [{"member": "Ti", "r²SCAN+rVV10": 126.8, "r²SCAN": 126.6, "PBEsol": 125.8, "LDA": 127.6}, {"member": "Zr", "r²SCAN+rVV10": 123.1, "r²SCAN": 122.9, "PBEsol": 122.1, "LDA": 123.9}, {"member": "Hf", "r²SCAN+rVV10": 123.4, "r²SCAN": 123.2, "PBEsol": 122.4, "LDA": 124.3}, {"member": "Si", "r²SCAN+rVV10": 131.5, "r²SCAN": 131.1, "PBEsol": 130.5, "LDA": 132.5}, {"member": "Ge", "r²SCAN+rVV10": 130.4, "r²SCAN": 130.0, "PBEsol": 129.5, "LDA": 131.6}, {"member": "Sn", "r²SCAN+rVV10": 126.6, "r²SCAN": 126.3, "PBEsol": 125.9, "LDA": 127.9}], "agreement": {"margin": 0.3, "all methods": {"on_each_member's_sign": {"agree": 6, "disagree": 0}, "on_each_pair's_order": {"agree": 13, "disagree": 0, "too_close_to_tell": 2}}, "r²SCAN against r²SCAN+rVV10": {"on_each_member's_sign": {"agree": 6, "disagree": 0}, "on_each_pair's_order": {"agree": 13, "disagree": 0, "too_close_to_tell": 2}, "mean_difference": -0.283, "mean_absolute_difference_as_percent_of_the_mean_size": 0.2, "mean_absolute_difference_in_changes_between_members_as_percent_of_their_mean_size": 2.7}, "PBEsol against r²SCAN+rVV10": {"on_each_member's_sign": {"agree": 6, "disagree": 0}, "on_each_pair's_order": {"agree": 13, "disagree": 0, "too_close_to_tell": 2}, "mean_difference": -0.933, "mean_absolute_difference_as_percent_of_the_mean_size": 0.7, "mean_absolute_difference_in_changes_between_members_as_percent_of_their_mean_size": 2.8}, "LDA against r²SCAN+rVV10": {"on_each_member's_sign": {"agree": 6, "disagree": 0}, "on_each_pair's_order": {"agree": 13, "disagree": 0, "too_close_to_tell": 2}, "mean_difference": 1.0, "mean_absolute_difference_as_percent_of_the_mean_size": 0.8, "mean_absolute_difference_in_changes_between_members_as_percent_of_their_mean_size": 6.0}}}]}